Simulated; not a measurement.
{"formula": "Sr(VO)2(PO4)2·4H2O", "space_group": "Cc", "property": "refractive index and optical absorption", "method": {"name": "r²SCAN+U by independent particles, moved to HSE06's gap, without excitons, local fields, phonons or spin–orbit coupling", "program": "dft", "known_error": "We have no test on magnets, and in our tests on 54 other crystals with direct gaps over 1.2 eV, it missed the refractive index measured below the gap by 3% on average."}, "notes": ["In a magnet one shift for all transitions is crude, and those within an ion's own shell, which colour many such crystals, are missing.", "The onsets share the error of HSE06's gap. In our tests on seven magnetic oxides of Ti or V, HSE06's gap was 0.9 to 2.2 eV wider than the measured one.", "Coordinates of k are in the reciprocal axes of the conventional cell.", "The remaining notes are on the crystal's structure and ground state.", "r²SCAN+U can choose the wrong magnetic order, or give one to a crystal that really has none.", "A U can give moments to a compound with one d electron that really has none, as it does the metal SrVO₃, and VO₂, whose ions really pair."], "caution": "Some of these results are doubtful; see the notes after them.", "structure": {"cell": {"a": 9.015, "b": 8.996, "c": 12.818, "beta": 100.48}, "sites": [["Sr", "4a", 0.0067, 0.1902, 0.0009], ["V", "4a", 0.1226, 0.1098, 0.7044], ["V", "4a", 0.1484, 0.3853, 0.2925], ["H", "4a", 0.0575, 0.144, 0.4488], ["H", "4a", 0.2254, 0.5014, 0.5004], ["H", "4a", 0.2049, 0.0682, 0.5059], ["H", "4a", 0.1967, 0.3403, 0.5409], ["H", "4a", 0.3415, 0.288, 0.0595], ["H", "4a", 0.2966, 0.3166, 0.9345], ["H", "4a", 0.4176, 0.0039, 0.4323], ["H", "4a", 0.4327, 0.0248, 0.0549], ["P", "4a", 0.386, 0.1403, 0.2455], ["P", "4a", 0.3864, 0.3598, 0.7478], ["O", "4a", -0.002, 0.4619, 0.8169], ["O", "4a", 0.0044, 0.2287, 0.3264], ["O", "4a", 0.0992, 0.0874, 0.5135], ["O", "4a", 0.111, 0.3689, 0.1663], ["O", "4a", 0.1381, 0.1164, 0.8306], ["O", "4a", 0.2136, 0.3957, 0.4786], ["O", "4a", 0.2591, 0.315, 1.0008], ["O", "4a", 0.2588, 0.0533, 0.1765], ["O", "4a", 0.277, 0.2558, 0.6757], ["O", "4a", 0.3053, 0.4561, 0.8186], ["O", "4a", 0.3243, 0.2442, 0.323], ["O", "4a", 0.3886, 0.0404, 0.4977], ["O", "4a", 0.4599, 0.4544, 0.6705], ["O", "4a", 0.4655, 0.2278, 0.167]], "relaxed_in": "r²SCAN+U (U = 1 eV on V)", "starting_structure": "a measured one from the Crystallography Open Database"}, "values": {"refractive_index_at_long_wavelengths": 1.71, "electronic_permittivity": 2.92, "refractive_index_at_589_nm": 1.73, "refractive_index_at_589_nm_by_polarisation": {"at 3° from a": 1.68, "along b": 1.68, "nearly perpendicular to the ab plane": 1.82}, "birefringence_at_long_wavelengths": 0.134, "birefringence_at_589_nm": 0.141, "abbe_number": 50, "onset_of_direct_absorption_at_1_per_μm_eV": 4.09, "onset_above_band_gap_eV": 0.29, "onset_of_direct_absorption_at_10_per_μm_eV": 6.52, "direct_absorption_at_589_nm_per_μm": 0, "efficiency_of_an_ideal_solar_cell_0.5_μm_thick_by_direct_absorption_percent": 0.0}, "ground_state": {"method": "r²SCAN+U", "program": "dft", "energy_above_hull_meV_per_atom": 0, "magnetic_order": "ferromagnetic", "kind_of_order_is_decided_in_this_method": false}, "notes_on_the_results": {"notes": ["Every transition is moved up by 1.71 eV, which makes the least direct gap 3.98 eV, as in HSE06. The band gap in HSE06 is 3.80 eV, and without phonons nothing is absorbed between the two.", "The transition across r²SCAN+U's least direct gap, at a point near k = (0.27, 0.22, −0.57), is forbidden or nearly so: its Kane energy 2|p|²/m is under 0.01 eV. The first transition at that point whose mean Kane energy is 1 eV or more lies 2.98 eV higher.", "Some polarisation reaches 1 per μm at 4.08 eV, but from 4.40 to 5.51 eV none does, and only at 6.04 eV do they all. The first polarisation lies along b and the last at 22° from a, 90° apart. In between, the strongest absorption falls back to 0.00 per μm, at 4.60 eV.", "Up to 11 eV, the mean ε₂, smoothed by 0.1 eV, has 5 peaks, of which the lowest in energy and the most prominent are 0.17 at 4.2 eV, 2.9 at 7.7 eV, 2.6 at 8.8 eV and 2.5 at 10.8 eV.", "A weaker band lies below the main absorption, and the onset at 1 per μm may be either's.", "The remaining notes are on the crystal's structure and ground state.", "The magnetic order is undecided, since the lowest states are too close to rank with confidence.", "The gap depends on the order: in r²SCAN+U and on the same k-points, another state, with opposed spins and no net moment, has a gap that is 0.23 eV wider."]}, "run_times": {"this_property": ["HSE06 single point with band energies (54 atoms, 16 k-points, bands at 4 k-points, spin-polarised): 2.3 min on 16 vCPUs (AMD EPYC).", "r²SCAN+U single point with independent-particle optics (54 atoms, 72 k-points, 36-point k-mesh for the optics, 297 bands, k·p interpolation between the k-points, spin-polarised): 2.6 min on 16 vCPUs (AMD EPYC).", "r²SCAN+U single point with independent-particle optics (54 atoms, 72 k-points, 1 k-point for the optics, 100 empty bands, spin-polarised): 2.5 min on 16 vCPUs (AMD EPYC).", "Together these used 2.0 vCPU-hours."]}}